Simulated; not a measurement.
{"formula": "HgAu2F8", "space_group": "P4/mcc", "property": "Seebeck coefficient against doping and temperature", "of": {"carriers": "holes"}, "method": {"name": "Boltzmann equation at a constant relaxation time, on r²SCAN's bands with spin–orbit coupling", "program": "The DFT code and BoltzTraP2 26.3.1", "known_error": "In our only tests with gaps over 1 eV in r²SCAN, on three oxides and TiCoSb, whose gaps reach 2.2 eV, it fell short of all 14 measured coefficients, typically by a third. Our checks add no k-points between the lines that a note describes, so a value can occasionally be off by several times what they show, above all where many bands cross near an edge, as in a supercell."}, "notes": ["Each mass is that of one parabolic band with as many holes and the same conductivity or Seebeck coefficient.", "The values without an axis are for grains of all orientations side by side.", "While one sign of carrier conducts, the coefficient depends on how the relaxation time changes with energy, and not on its length. The second set of values has scattering in proportion to the density of states, which in doped crystals missed measurements by more, nearly always falling short, and sometimes had the wrong sign.", "Doping only moves the Fermi level in the static crystal's bands, which is crude at 10²¹ per cm³. Phonon drag and polarons are left out, and whether the crystal can be so doped or so heated isn't calculated.", "The remaining notes are on the crystal's structure and ground state.", "In our tests on compounds of Rh, Ir, Pd, Pt or Au with oxygen or a halogen, the gap in r²SCAN was typically 30 to 50% narrower than HSE06's, which may itself be too wide.", "With spin–orbit coupling a gap in r²SCAN is usually too narrow, so it needn't be nearer the real one than the gap without."], "caution": "Some of these results are doubtful; see the notes after them.", "values": {"net_doping_per_cm3": [1e+18, 1e+19, 1e+20, 1e+21], "seebeck_coefficient_microvolt_per_K": {"300 K": [715, 517, 322, 152], "600 K": [815, 616, 419, 226], "900 K": [850, 652, 454, 256]}, "seebeck_coefficient_with_scattering_by_density_of_states_microvolt_per_K": {"300 K": [635, 437, 242, 71], "600 K": [747, 548, 351, 165], "900 K": [805, 608, 410, 217]}, "seebeck_coefficient_by_axis_microvolt_per_K": {"a": {"300 K": [725, 527, 332, 164], "600 K": [824, 626, 428, 235], "900 K": [856, 657, 459, 261]}, "c": {"300 K": [679, 481, 285, 99], "600 K": [757, 558, 360, 164], "900 K": [808, 610, 412, 216]}}, "conductivity_over_relaxation_time_1e18_per_ohm_m_s": {"300 K": [0.006, 0.06, 0.59, 4.8], "600 K": [0.0037, 0.037, 0.36, 3.4], "900 K": [0.0027, 0.027, 0.27, 2.6]}, "conductivity_over_relaxation_time_by_axis_1e18_per_ohm_m_s": {"a": {"300 K": [0.0071, 0.071, 0.7, 5.9], "600 K": [0.0047, 0.047, 0.47, 4.4], "900 K": [0.0036, 0.036, 0.36, 3.4]}, "c": {"300 K": [0.0038, 0.038, 0.37, 2.5], "600 K": [0.0016, 0.016, 0.15, 1.2], "900 K": [0.0009, 0.009, 0.089, 0.78]}}, "undoped_seebeck_coefficient_microvolt_per_K": {"900 K": -828}, "undoped_seebeck_coefficient_with_scattering_by_density_of_states_microvolt_per_K": {"900 K": -1091}, "undoped_seebeck_coefficient_by_axis_microvolt_per_K": {"a": {"900 K": -548}, "c": {"900 K": -1119}}, "undoped_conductivity_over_relaxation_time_1e18_per_ohm_m_s": {"900 K": 5.3e-05}, "undoped_conductivity_over_relaxation_time_by_axis_1e18_per_ohm_m_s": {"a": {"900 K": 4e-05}, "c": {"900 K": 7.8e-05}}, "undoped_carriers_of_each_sign_per_cm3": {"900 K": 2800000000000000.0}, "fermi_level_below_the_valence_band_top_eV": {"300 K": [-0.15, -0.09, -0.03, 0.04], "600 K": [-0.38, -0.26, -0.14, -0.01], "900 K": [-0.62, -0.44, -0.26, -0.08]}, "conductivity_mass_in_electron_masses": {"300 K": [4.7, 4.7, 4.8, 5.9], "600 K": [7.6, 7.7, 7.7, 8.4], "900 K": [10, 10, 10, 11]}, "seebeck_mass_in_electron_masses": {"300 K": [5.6, 5.6, 5.6, 6.2], "600 K": [6.0, 6.0, 6.0, 6.0], "900 K": [5.3, 5.3, 5.3, 5.1]}, "highest_power_factor_over_relaxation_time_1e10_W_per_m_K2_s": {"300 K": 11, "600 K": 17, "900 K": 17}, "doping_at_that_power_factor_per_cm3": {"300 K": 1e+21, "600 K": 1e+21, "900 K": 1e+21}, "seebeck_coefficient_at_that_power_factor_microvolt_per_K": {"300 K": 152, "600 K": 226, "900 K": 256}, "gap_of_these_bands_eV": 1.97}, "structure": {"cell": {"a": 5.786, "c": 10.452}, "sites": [["Hg", "2a", 0, 0, 0.25], ["Au", "4e", 0, 0.5, 0], ["F", "16n", 0.152, 0.3131, 0.1286]], "relaxed_in": "r²SCAN", "starting_structure": "a measured one from the Crystallography Open Database"}, "ground_state": {"method": "r²SCAN", "program": "dft", "energy_above_hull_meV_per_atom": 0, "magnetic_order": "none"}, "notes_on_the_results": {"notes": ["The bands have a gap of 1.97 eV, against a gap of 2.11 eV without spin–orbit coupling.", "Within 0.3 eV of their top, the valence bands have maxima at M (one valley), at Γ (one valley), at Z (one valley, 0.06 eV lower), at M (one valley, 0.11 eV lower) and further off at other points. Valleys with a barrier of under 15 meV between them count as one. Where two bands cross, the interpolation can make the crossing look like a valley.", "The sums count the calculated bands' states within 1.2 eV of the band edges, with BoltzTraP2's limit on the Fermi function's argument (fd._FD_XMAX) set to 60. For the second set, our script finds the mean squared velocity at each energy in bins of 0.005 meV, on up to eight randomly shifted k-meshes.", "BoltzTraP2 interpolated the bands from 306 k-points that symmetry leaves distinct, and misses further points near the edges by about 1 meV. The crystal's lattice planes lie up to 10.5 Å apart, so each k-point near a band edge was put on a line of 16 across the zone, at right angles to those planes. As a check, the sums were repeated with lines of half as many, and with a Fourier series that is smoother from one line to the next, each time with other random shifts. That changes the given tables of Seebeck coefficients and conductivities by 4% or less, with a coefficient's size taken as at least 86 μV/K and at most 500.", "The undoped values hang on the gap, and the coefficient above all on the assumption that electrons and holes have the same relaxation time. At 900 K they hold only for a perfect crystal, since a real one's defects can outnumber so few carriers. At 300 and 600 K so few carriers cross the gap that they aren't given.", "The highest power factor is sought among the dopings of 10¹⁷ to 10²¹ per cm³ that give the coefficient the carriers' own sign, and leave the Fermi level within 0.5 eV of the gap. At 300, 600 and 900 K it is still rising at one of those limits.", "The remaining notes are on the crystal's structure and ground state.", "Learned potentials relaxed some other structures of this formula and put them higher, and DFT didn't calculate them, so one may still be lower."]}, "run_times": {"this_property": ["r²SCAN+SOC single point with band energies, 2 runs (22 atoms, 36 k-points): 14 s (bands at 24 k-points) and 1.7 min (bands at 79 k-points) on 16 vCPUs.", "r²SCAN+SOC single point with band energies, 2 runs (22 atoms, 36 k-points): 60 s (bands at 120 k-points) and 2.3 min (bands at 121 k-points) on 16 vCPUs (Intel Xeon).", "BoltzTraP2, band interpolation and Boltzmann transport, 3 runs (22 atoms, 17 bands): from 18 s (170 irreducible k-points) to 25 s (306 irreducible k-points) on 4 vCPUs (Intel Xeon), summing to 66 s.", "BoltzTraP2, band interpolation and search for valleys (22 atoms, 17 bands, 71 irreducible k-points): 2 s on 4 vCPUs (AMD EPYC).", "Together these used 89 vCPU-minutes."]}}